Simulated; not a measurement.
{"material": "amorphous Ti₆₀Bi₄₀ oxide", "nominal_atomic_percent": {"Bi": 14.29, "O": 64.29, "Ti": 21.43}, "how_its_cells_were_made": "The learned potential PET-MAD-S 1.6 cooled 6 melts of about 98 atoms (starting temperature 3300 to 4000 K) at 73 to 87 K/ps, with its pressure corrected to DFT's, to 45% of their starting temperature, and then to 300 K in a few ps. VASP, in r²SCAN+rVV10 without spin, then relaxed each glass's atoms and volume at 0 K. Springs kept the hot anions from pairing. So fast a quench leaves more disorder than a real glass has, and the composition may really crystallise or unmix.", "cell": "Number 6 of 6. One cell's values scatter about the glass's.", "atoms_in_the_cell": {"Bi": 14, "O": 63, "Ti": 21}, "structure": {"method": "A learned potential's quench, last relaxed in r²SCAN+rVV10 by our DFT code.", "cubic_cell_side_angstrom": 10.964, "positions_angstrom": {"Bi": [[8.23, 6.54, 5.56], [6.89, 8.76, 3.03], [1.29, 5.28, 1.93], [7.57, 10.45, 6.37], [1.21, 10.82, 8.51], [1.68, 2.42, 5.38], [9.87, 0.02, 3.86], [7.43, 4.59, 8.34], [4.9, 1.34, 4.29], [6.01, 4.87, 3.14], [1.5, 3.62, 9.06], [2.17, 7.05, 8.33], [5.07, 6.06, 0.05], [4.88, 1.52, 7.98]], "O": [[8.76, 3.66, 6.59], [0.06, 8.18, 7.96], [4.24, 8.25, 6.99], [3.02, 1.19, 1.24], [2.27, 3.93, 0.16], [8.69, 7.83, 3.85], [5.38, 1.39, 0.19], [5.46, 0.04, 2.67], [0.04, 2.09, 1.4], [2.75, 0.06, 4.6], [1.64, 9.93, 10.63], [2.87, 7.3, 10.4], [3.33, 6.26, 2.72], [6.8, 2.03, 5.08], [7.29, 9.06, 0.79], [7.92, 4.56, 4.11], [10.41, 6.75, 5.83], [9.98, 2.79, 9.12], [7.81, 10.46, 4.16], [0.51, 5.86, 9.08], [9.34, 7.09, 1.43], [8.9, 2.1, 3.22], [0.59, 4.06, 6.33], [8.84, 5.69, 10.12], [5.81, 3.44, 7.33], [1.01, 7.87, 1.64], [1.57, 1.46, 10.0], [4.34, 5.0, 5.12], [6.98, 8.35, 6.12], [3.35, 9.44, 1.93], [9.71, 9.75, 6.0], [3.16, 5.11, 8.11], [4.89, 3.67, 1.09], [2.17, 6.48, 5.53], [6.69, 6.28, 1.52], [6.19, 4.52, 10.12], [3.45, 8.61, 4.47], [9.83, 1.75, 5.45], [7.59, 3.89, 1.4], [8.25, 1.76, 0.52], [5.13, 10.83, 5.74], [7.24, 2.37, 9.35], [1.7, 9.37, 6.44], [3.23, 10.92, 7.71], [6.22, 9.63, 8.25], [9.08, 0.87, 7.83], [7.89, 10.57, 9.93], [0.86, 1.71, 7.31], [5.8, 5.97, 7.33], [9.69, 8.38, 10.18], [0.5, 8.92, 4.12], [10.96, 6.24, 3.46], [4.73, 9.78, 10.72], [9.61, 9.63, 2.03], [1.14, 10.76, 2.3], [6.04, 7.51, 9.6], [3.79, 2.7, 9.35], [1.46, 4.21, 3.83], [10.01, 4.54, 1.47], [8.53, 6.86, 7.83], [5.72, 6.85, 4.05], [3.57, 2.69, 6.47], [10.22, 0.2, 10.66]], "Ti": [[3.8, 6.76, 4.34], [8.32, 2.9, 4.89], [3.61, 2.68, 0.22], [9.06, 9.67, 0.23], [8.84, 1.29, 9.65], [0.77, 5.49, 5.1], [9.9, 6.99, 8.99], [0.06, 8.54, 6.11], [9.31, 2.81, 1.64], [10.0, 2.37, 7.25], [10.33, 7.85, 2.74], [6.35, 9.33, 10.09], [8.53, 5.59, 0.89], [4.46, 10.96, 1.17], [2.3, 8.58, 0.6], [3.49, 9.78, 6.14], [5.9, 7.85, 7.59], [2.12, 9.73, 3.45], [6.6, 2.83, 0.12], [0.91, 0.71, 0.65], [4.44, 4.57, 6.85]]}}, "density": {"method": "The volume that VASP's r²SCAN+rVV10 gave after the learned potential's quench.", "known_error": "It was 4% from the measured density (root mean square) in 45 oxide glasses and dense films.", "g_per_cm3": 6.22}, "thermal_conductivity": {"method": "Calculated by the harmonic theory of Allen and Feldman, in r²SCAN+rVV10 without spin, by our plane-wave PAW DFT code. That relaxed the cell's atoms again at its volume, to 0.003 eV/Å, and found its force constants by perturbation theory, at 500 eV and Γ. They were interpolated to 4×4×4 wavevectors, with the long-ranged forces of the Born charges. A mode's diffusivity sums its couplings to the others by the heat flux, and we gave that sum's delta function a Gaussian's standard deviation of 1.1 meV, which is four spacings of the lower half of the modes. The modes have Bose–Einstein statistics, and the structure is frozen at every temperature. Anharmonicity, the long free paths of sound waves, any electrons' heat and a film's interfaces are left out.", "known_error": "It usually reads low, and it failed its check on films. For about 55 bulk oxide glasses at room temperature, it gave a median 0.8 of the measured value, and 0.65 to 1.1 for eight in ten. About a quarter of those were measured as diffusivities, which we multiplied by our own heat capacities. For 19 oxide and nitride films the median was 0.8 too, but that range was 0.5 to 1.6, and it predicted the changes between one laboratory's films no better than assuming none. In–Zn and In–Ga–Zn oxides read 0.45 to 0.75, and no oxide of Hf or Zr could be checked. Other temperatures are nearly unchecked, and the cold values can be much lower still, as Si₃N₄'s was at 100 K.", "at_300_k_w_per_m_k": 0.835, "along_x_y_and_z_at_300_k_w_per_m_k": [0.844, 0.782, 0.877], "by_temperature_w_per_m_k": {"100 K": 0.388, "150 K": 0.556, "200 K": 0.681, "250 K": 0.77, "300 K": 0.835, "400 K": 0.915, "500 K": 0.959, "600 K": 0.986}}, "dielectric_response": {"method": "Perturbation theory in r²SCAN+rVV10 by our DFT code, on a shifted 2×2×2 mesh, with the ions' part from the harmonic modes at Γ. One soft mode can dominate that part in a cell.", "known_error": "These weren't themselves checked against measurements. In 356 oxide cells both constants were a median 2% above those of a method in VASP, whose static constant erred by about 25% against measured oxides. That one was 1.6 to 1.8 times too high for five of nine films with much La or Zr, and only 0.4 to 0.6 of the four highest measured constants, those of Nb₂O₅, SrTa₂O₆, LaLuO₃ and a bismuth borate.", "electronic_dielectric_constant": 5.58, "static_dielectric_constant": 37.4, "mean_born_charges_e": {"Bi": 4.59, "O": -2.74, "Ti": 5.17}}, "run_times": ["r²SCAN+rVV10 relaxation, perturbation theory with a field and Allen–Feldman sums in our DFT code (98 atoms): 672 s on 16 vCPUs (AMD EPYC)."]}